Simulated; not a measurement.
{"formula": "C16H14K2N6O5", "space_group": "C2", "property": "one free layer's structure and bands, and the energy to peel it off the crystal", "method": {"name": "r²SCAN+rVV10, with HSE06 for the gap that is marked so", "program": "dft", "known_error": "In our tests its exfoliation energies lay within the wide scatter of measurements for three crystals and 35% under the one measurement for a fourth, the gaps of 11 monolayers were on average a fifth narrower than tunnelling spectra give on a substrate (which itself narrows them), and the ionisation energies of three dichalcogenides were within 0.15 eV of the usual values on a substrate, so that with the narrow gaps their affinities came out 0.4 to 0.6 eV too large, while wide-gap BN's ionisation energy was 1.5 eV too small. Those tests were all without HSE06."}, "notes": ["Here k is in the reciprocal vectors of the layer's cell.", "The layer's values leave out spin–orbit coupling.", "The shortest contact between the crystal's layers is H–H.", "The layer was relaxed with about 14 Å of vacuum between its images, keeping its symmetry, and wasn't tested for distortions or unstable vibrations. Its cell is converged to about 0.3% by its stress, with any steps made between relaxations in fixed cells.", "The space group and the ground state are the bulk crystal's, as are the sizes of the errors in the later notes, though their warnings about the method hold for the layer too.", "The remaining notes are on the crystal's structure and ground state.", "The gap in r²SCAN+rVV10 is typically 20 to 30% too narrow, by our tests."], "caution": "Some of these results are doubtful; see the notes after them.", "structure": {"free_layer": {"layer_group_in_its_standard_setting": "c211", "cell": {"a": 4.467, "b": 6.332, "gamma": 110.65}, "columns": ["element", "x", "y", "height_Å"], "atoms": [["K", 0.2439, 0.7034, -1.156], ["K", 0.5405, 0.2966, 1.156], ["C", 0.8764, 0.826, -7.25], ["C", 0.9865, 0.0611, -7.022], ["C", 0.9766, 0.6838, -6.469], ["C", 0.1993, 0.1618, -6.008], ["C", 0.1928, 0.7825, -5.44], ["C", 0.2998, 0.0168, -5.225], ["C", 0.668, 0.254, -3.443], ["C", 0.4932, 0.2741, -2.15], ["C", 0.2191, 0.7259, 2.15], ["C", 0.414, 0.746, 3.443], ["C", 0.283, 0.9832, 5.225], ["C", 0.4103, 0.2175, 5.44], ["C", 0.0375, 0.8382, 6.008], ["C", 0.2928, 0.3162, 6.469], ["C", 0.9254, 0.9389, 7.022], ["C", 0.0504, 0.174, 7.25], ["O", 0.2355, 0.1177, -1.887], ["O", 0.6276, 0.4482, -1.471], ["O", 0.7747, 0.0, 0.0], ["O", 0.1794, 0.5518, 1.471], ["O", 0.1178, 0.8823, 1.887], ["N", 0.3365, 0.6896, -4.516], ["N", 0.5058, 0.0502, -4.183], ["N", 0.5217, 0.8518, -3.773], ["N", 0.6699, 0.1482, 3.773], ["N", 0.4555, 0.9498, 4.183], ["N", 0.6469, 0.3104, 4.516], ["H", 0.7061, 0.7565, -8.049], ["H", 0.8978, 0.1644, -7.66], ["H", 0.8889, 0.5031, -6.632], ["H", 0.2798, 0.3415, -5.808], ["H", 0.6914, 0.3993, -4.076], ["H", 0.9064, 0.2563, -3.187], ["H", 0.9402, 0.0608, -0.685], ["H", 0.8794, 0.9392, 0.685], ["H", 0.6501, 0.7437, 3.187], ["H", 0.2921, 0.6007, 4.076], ["H", 0.9383, 0.6585, 5.808], ["H", 0.3858, 0.4969, 6.632], ["H", 0.7333, 0.8356, 7.66], ["H", 0.9496, 0.2435, 8.049]], "relaxed_in": "r²SCAN+rVV10"}, "bulk_crystal": {"cell": {"a": 11.877, "b": 4.532, "c": 17.212, "beta": 106.69}, "sites": [["K", "4c", 0.1185, -0.0122, 0.9302], ["C", "4c", 0.0072, 0.7116, 0.3872], ["C", "4c", 0.0297, 0.8861, 0.3263], ["C", "4c", 0.0978, 0.5344, 0.4312], ["C", "4c", 0.1403, 0.8798, 0.312], ["C", "4c", 0.1925, 0.9543, 0.1283], ["C", "4c", 0.212, 0.1414, 0.2056], ["C", "4c", 0.2085, 0.5306, 0.4161], ["C", "4c", 0.2326, 0.7027, 0.3564], ["O", "2a", 0, 0.3696, 0], ["O", "4c", 0.1082, 0.7758, 0.1118], ["O", "4c", 0.2365, 0.5003, 0.9119], ["N", "4c", 0.021, 0.1909, 0.228], ["N", "4c", 0.0404, 0.0805, 0.7274], ["N", "4c", 0.1301, 0.0757, 0.2508], ["H", "4c", 0.0485, 0.5034, 0.0409], ["H", "4c", 0.0779, 0.7132, 0.6014], ["H", "4c", 0.0848, 0.3916, 0.4784], ["H", "4c", 0.2024, 0.374, 0.1886], ["H", "4c", 0.1835, 0.1964, 0.6567], ["H", "4c", 0.1987, 0.6042, 0.7557], ["H", "4c", 0.2239, 0.8877, 0.547]], "relaxed_in": "r²SCAN+rVV10", "starting_structure": "a measured one from the Crystallography Open Database"}}, "values": {"exfoliation_energy_meV_per_Å2": 12.8, "exfoliation_energy_meV_per_atom": 8, "layer_band_gap_eV": 3.44, "layer_gap_is_direct": false, "layer_least_direct_gap_eV": 3.61, "layer_valence_top_at": "k = (0.5, 0)", "layer_conduction_bottom_at": "k = (0, 0.5)", "layer_band_gap_hse06_eV": 4.3, "layer_ionisation_energy_eV": 5.42, "layer_electron_affinity_eV": 1.99, "layer_magnetic_order": "none", "layer_thickness_between_outermost_nuclei_Å": 16.1, "layer_strain_when_freed_percent": {"least": -1.4, "greatest": -0.2}, "layer_spacing_in_the_crystal_Å": 16.49, "shortest_contact_between_layers_Å": 2.34}, "ground_state": {"method": "r²SCAN+rVV10", "program": "dft", "energy_above_hull_meV_per_atom": 212, "magnetic_order": "none"}, "notes_on_the_results": {"notes": ["Where the edges lie is less sure than the gap, since other valleys may come close.", "In HSE06, by the DFT code, at the same positions and without spin–orbit coupling, the layer's gap is 4.30 eV, indirect by 0.20 eV. The crystal's gap in HSE06 is 4.10 eV."]}, "run_times": {"this_property": ["r²SCAN+rVV10 single point, 8 runs (43 atoms): from 14 s (25 k-points, cell with vacuum) to 20 s (50 k-points) on 16 vCPUs (AMD EPYC), summing to 2.4 min.", "r²SCAN+rVV10 relaxation in a fixed cell, 6 runs (43 atoms): from 23 s (25 k-points, cell with vacuum, 6 steps) to 47 s (25 k-points, cell with vacuum, 12 steps) on 16 vCPUs (AMD EPYC), summing to 3.6 min.", "r²SCAN+rVV10 single point with band energies, 2 runs (43 atoms, 25 k-points, cell with vacuum): 32 s (bands at 39 k-points) and 36 s (bands at 43 k-points) on 16 vCPUs (AMD EPYC).", "HSE06 single point with band energies (43 atoms, 15 k-points, bands at 3 k-points, cell with vacuum): 49 s on 32 vCPUs (AMD EPYC).", "HSE06 single point with band energies (43 atoms, 15 k-points, bands at 4 k-points): 48 s on 16 vCPUs (AMD EPYC).", "Together these used 2.5 vCPU-hours."]}}